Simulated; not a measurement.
{"material": "amorphous Si₅₅La₃₅Al₁₀ oxynitride with 34% N", "family": "silicate glasses and oxynitrides", "design": {"base": "Si", "second": "La", "second_percent": 35, "third": "Al", "third_percent": 10, "fourth": null, "fourth_percent": 0, "nitrogen": 34}, "nominal_atomic_percent": {"Al": 3.97, "La": 13.9, "N": 20.49, "O": 39.78, "Si": 21.85}, "method": "One cell of this glass, which learned potentials quenched from the melt and DFT then relaxed. One cell's values scatter about the glass's. Springs kept the hot anions from pairing. So fast a quench leaves more disorder than a real glass has, and the composition may really crystallise or unmix. VASP then calculated the cells in r²SCAN+rVV10 at one k-point, without spin. A cell counts as relaxed if no force is over 0.15 eV/Å. A learned potential proposes how the ions follow a strain or a field, and directions in which it slides are pinned. That can leave one cell's modulus a fifth too high. The moduli are Voigt's averages, an upper bound. Neighbours are counted within 1.32 times the cation's usual distance to its three nearest anions, and their means are over the cations. The mean bond length averages each kind of bond's median. The formation energy is from the elements' crystals and molecules, whose runs had their own cutoff and k-meshes, with no correction. The electrons' responses are plain r²SCAN's. The spectrum is of independent electrons on a finer mesh, with the empty bands raised by HSE06's shift. Tauc's line is fitted where α is 30,000 to 200,000 per cm, and no gap is given where it ends well below the cells' lowest transitions. The index is at 633 nm, from ε∞ in a finite field, with that spectrum's dispersion.", "check_against_measurements": {"summary": "Against measurements on dense films and bulk glasses of oxides and oxynitrides, this method's mean error, and its root-mean-square error in a change, were: density 1% low and 5% (45 cases); Young's modulus 18% low and 21% (29 cases); index 1% high and 3% (34 cases); dielectric constant κ 3% low and 37% (76 cases); Tauc gap 13% low and 23% (31 cases, and 1 with no value). Over amorphous materials of all sorts, they were 1% high and 2% for 50 bond lengths, and 1% high and 13% for 53 coordination numbers. No formation energy or thermal conductivity was compared.", "properties": {"density": {"bar": "met", "least_change_taken_as_resolved": "12%"}, "Young's modulus": {"bar": "missed, with an error in a change of 21% (23% among films), against a bar of 11% and 64% for predicting no change", "least_change_taken_as_resolved": "26%"}, "refractive index": {"bar": "missed, with an error in a change of 4.1% among films, against a bar of 3.5% and 19% for predicting no change", "least_change_taken_as_resolved": "7%"}, "dielectric constant κ": {"bar": "missed, with an error in a change of 37% (45% among films), against a bar of 15% and 90% for predicting no change", "least_change_taken_as_resolved": "45%"}, "Tauc gap": {"bar": "missed, with an error in a change of 23%, against a bar of 9% and 39% for predicting no change", "least_change_taken_as_resolved": "26%"}, "mean bond length": {"bar": "missed, with an error in a change of 2.7% among films, against a bar of 2% and 22% for predicting no change", "least_change_taken_as_resolved": "4%"}, "mean coordination number": {"bar": "missed, with an error in a change of 13% (15% among films), against a bar of 10% and 69% for predicting no change", "least_change_taken_as_resolved": "17%"}}}, "atoms_in_the_cell": {"Al": 4, "La": 14, "N": 20, "O": 39, "Si": 21}, "density_g_per_cm3": 4.119, "youngs_modulus_gpa": 96.224, "mean_coordination": 4.974, "mean_bond_length_angstrom": 2.106, "formation_energy_ev_per_atom": -2.618, "static_dielectric_constant": 12.139, "refractive_index": 1.883, "tauc_gap_ev": 4.669, "bulk_modulus_gpa": 75.618, "shear_modulus_gpa": 37.356, "electronic_dielectric_constant": 3.448, "hse06_gap_between_levels_at_gamma_ev": 3.951, "failures": [], "structure_from_the_learned_potential": {"cubic_cell_side_angstrom": 11.269, "positions_angstrom": {"Al": [[0.931, 0.629, 3.759], [7.014, 9.374, 8.452], [4.897, 2.391, 9.75], [7.385, 3.925, 0.053]], "La": [[11.01, 1.407, 6.717], [2.507, 0.007, 10.359], [8.345, 5.003, 7.948], [3.948, 5.486, 3.596], [9.069, 7.065, 0.295], [4.159, 1.902, 4.475], [0.431, 4.025, 2.865], [4.374, 6.679, 7.282], [10.0, 10.189, 9.872], [3.159, 7.516, 0.574], [5.554, 9.543, 5.428], [10.084, 2.389, 10.43], [9.402, 9.66, 3.427], [1.287, 8.04, 4.998]], "N": [[5.5, 7.08, 5.057], [5.566, 2.358, 7.971], [6.499, 1.345, 2.171], [2.659, 9.914, 1.314], [5.883, 2.931, 11.163], [1.683, 3.249, 0.913], [7.592, 9.23, 10.142], [0.353, 10.913, 0.109], [0.416, 10.291, 3.059], [1.96, 6.597, 2.736], [1.371, 3.469, 6.96], [2.362, 1.182, 2.812], [4.256, 3.168, 2.349], [11.083, 2.071, 4.054], [8.339, 0.366, 0.156], [3.931, 1.115, 0.852], [7.361, 5.635, 0.653], [4.581, 10.94, 3.311], [1.794, 10.502, 7.864], [6.239, 3.207, 5.358]], "O": [[10.048, 7.084, 6.889], [7.824, 5.464, 5.194], [1.756, 0.529, 5.45], [8.665, 3.302, 3.971], [6.044, 4.954, 7.605], [5.054, 6.573, 1.852], [0.498, 8.302, 1.088], [2.651, 8.842, 9.836], [9.016, 0.928, 2.775], [10.465, 9.322, 5.677], [3.114, 9.546, 5.528], [3.972, 4.0, 6.393], [0.611, 5.806, 8.15], [4.112, 0.353, 6.671], [2.679, 5.502, 10.741], [6.489, 4.718, 3.106], [6.408, 10.863, 7.579], [2.356, 3.674, 4.4], [10.251, 3.614, 7.954], [10.833, 5.845, 1.496], [4.662, 0.566, 9.386], [0.234, 8.385, 8.796], [7.071, 10.337, 3.786], [8.756, 9.197, 1.204], [9.63, 6.56, 9.334], [8.636, 9.222, 7.653], [8.108, 8.085, 5.339], [6.245, 10.081, 1.246], [5.842, 8.305, 7.684], [8.358, 3.89, 9.855], [0.82, 3.782, 9.732], [10.261, 0.879, 8.815], [8.554, 2.902, 1.052], [3.236, 2.942, 9.923], [2.452, 5.876, 5.676], [2.297, 7.83, 7.357], [9.092, 1.035, 5.47], [10.774, 7.542, 3.48], [7.444, 7.063, 3.043]], "Si": [[2.893, 2.337, 1.667], [7.122, 6.891, 4.677], [8.089, 1.383, 1.471], [6.576, 6.025, 2.043], [0.502, 4.183, 8.157], [5.275, 2.215, 1.287], [6.123, 10.97, 2.629], [1.836, 8.897, 8.445], [7.289, 4.07, 4.406], [10.821, 6.98, 8.352], [2.214, 3.965, 10.684], [9.42, 1.82, 4.112], [2.381, 4.261, 5.935], [5.264, 0.688, 7.882], [5.544, 3.595, 6.841], [9.31, 8.497, 6.408], [0.898, 9.992, 1.43], [3.394, 11.194, 2.116], [2.629, 10.808, 6.435], [7.61, 10.071, 0.31], [0.413, 7.06, 2.21]]}}, "structure_relaxed_by_dft": {"cubic_cell_side_angstrom": 11.265, "positions_angstrom": {"Al": [[0.945, 0.634, 3.767], [7.018, 9.368, 8.459], [4.892, 2.388, 9.757], [7.391, 3.935, 0.046]], "La": [[11.01, 1.339, 6.718], [2.48, 0.034, 10.351], [8.359, 4.996, 7.931], [3.941, 5.476, 3.577], [9.054, 7.084, 0.317], [4.132, 1.898, 4.482], [0.417, 4.021, 2.865], [4.385, 6.674, 7.236], [10.002, 10.135, 9.9], [3.14, 7.527, 0.57], [5.564, 9.556, 5.438], [10.058, 2.361, 10.407], [9.403, 9.678, 3.438], [1.289, 8.044, 4.991]], "N": [[5.487, 7.088, 5.042], [5.562, 2.358, 7.971], [6.504, 1.355, 2.175], [2.648, 9.921, 1.305], [5.891, 2.935, 11.164], [1.677, 3.247, 0.915], [7.584, 9.218, 10.157], [0.356, 10.926, 0.112], [0.43, 10.287, 3.074], [1.96, 6.627, 2.728], [1.365, 3.43, 6.95], [2.362, 1.179, 2.805], [4.252, 3.175, 2.35], [11.078, 2.069, 4.059], [8.333, 0.38, 0.143], [3.937, 1.121, 0.855], [7.362, 5.644, 0.644], [4.58, 10.942, 3.314], [1.799, 10.503, 7.854], [6.199, 3.216, 5.34]], "O": [[10.061, 7.078, 6.876], [7.817, 5.467, 5.18], [1.792, 0.539, 5.444], [8.643, 3.29, 3.982], [6.065, 4.95, 7.605], [5.045, 6.577, 1.833], [0.471, 8.318, 1.084], [2.667, 8.843, 9.831], [9.018, 0.929, 2.762], [10.465, 9.339, 5.686], [3.13, 9.535, 5.528], [3.967, 4.025, 6.411], [0.592, 5.772, 8.163], [4.137, 0.344, 6.666], [2.646, 5.507, 10.735], [6.484, 4.712, 3.087], [6.422, 10.862, 7.588], [2.362, 3.655, 4.398], [10.236, 3.562, 7.954], [10.831, 5.847, 1.493], [4.655, 0.562, 9.389], [0.253, 8.381, 8.789], [7.08, 10.35, 3.803], [8.775, 9.223, 1.203], [9.626, 6.598, 9.345], [8.64, 9.199, 7.671], [8.11, 8.09, 5.335], [6.26, 10.081, 1.269], [5.845, 8.305, 7.688], [8.349, 3.898, 9.841], [0.807, 3.742, 9.73], [10.305, 0.824, 8.828], [8.561, 2.917, 1.048], [3.234, 2.951, 9.925], [2.412, 5.865, 5.659], [2.303, 7.815, 7.35], [9.09, 1.005, 5.456], [10.753, 7.547, 3.478], [7.439, 7.066, 3.033]], "Si": [[2.891, 2.34, 1.67], [7.118, 6.9, 4.668], [8.085, 1.395, 1.463], [6.571, 6.025, 2.033], [0.493, 4.144, 8.151], [5.278, 2.224, 1.29], [6.124, 10.98, 2.644], [1.852, 8.895, 8.433], [7.268, 4.07, 4.401], [10.824, 6.976, 8.349], [2.195, 3.962, 10.687], [9.414, 1.819, 4.107], [2.372, 4.25, 5.938], [5.276, 0.692, 7.89], [5.537, 3.595, 6.841], [9.312, 8.495, 6.41], [0.895, 10.0, 1.442], [3.4, 11.193, 2.111], [2.647, 10.802, 6.435], [7.608, 10.083, 0.314], [0.406, 7.07, 2.209]]}}, "run_times": ["melt and quench on the learned potential PET-MAD-S 1.6 (with VASP's single points, to correct its pressure), 6 runs (98 to 101 atoms): 6,714 to 7,784 s each on 4 vCPUs (AMD EPYC).", "r²SCAN+rVV10 relaxation in VASP, 6 runs (98 to 101 atoms): 609 to 1,370 s each on 16 vCPUs (AMD EPYC).", "r²SCAN response to a field in VASP, 4 runs (98 to 101 atoms): 1,846 to 5,450 s each on 16 vCPUs (AMD EPYC).", "r²SCAN+rVV10 force constants in VASP, 4 runs (98 to 101 atoms): 630 to 1,863 s each on 16 vCPUs (AMD EPYC, Intel Xeon).", "r²SCAN+rVV10 elastic constants in VASP, 6 runs (98 to 101 atoms): 1,022 to 2,632 s each on 16 vCPUs (AMD EPYC, Intel Xeon).", "HSE06 levels in VASP, 4 runs (98 to 101 atoms): 171 to 1,040 s each on 16 vCPUs (AMD EPYC).", "r²SCAN optical spectrum in VASP, 4 runs (98 to 101 atoms): 939 to 1,071 s each on 16 vCPUs (AMD EPYC, Intel Xeon)."]}